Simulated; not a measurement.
{"formula": "La2Sn2O7", "space_group": "Fd-3m", "property": "barrier to an ion's migration", "of": {"ion": "La", "charge": 3, "mechanism": "interstitial", "path": "the easiest"}, "method": {"name": "a search for hops in the learned potential PET-MAD, which gave no path to be calculated in r²SCAN", "program": "UPET 0.3.1 and ASE 3.30", "known_error": "For insulators' own interstitials we have compared only four barriers with measurements, and plain r²SCAN was 0.2 to 0.4 eV too low for F in three fluorites, and 0.06 for Ag in AgBr."}, "notes": ["Within one search, any second potential only recalculates the energies, with no atom moved, and its figures aren't given here.", "The values leave out spin–orbit coupling.", "The remaining notes are on the crystal's structure and ground state.", "The gap in r²SCAN is typically 20 to 30% too narrow, by our tests."], "structure": {"origin_choice": 2, "cell": {"a": 10.728}, "sites": [["La", "16c", 0, 0, 0], ["Sn", "16d", 0.5, 0.5, 0.5], ["O", "8a", 0.125, 0.125, 0.125], ["O", "48f", 0.4201, 0.125, 0.125]], "relaxed_in": "r²SCAN", "starting_structure": "a calculated one from the Materials Project"}, "values": {"barrier_eV": null}, "ground_state": {"method": "r²SCAN", "program": "dft", "energy_above_hull_meV_per_atom": 0, "magnetic_order": "none"}, "notes_on_the_results": {"notes": ["No barrier is given, since in the learned potential PET-MAD the atoms round the interstitial rearrange too far for it to be followed from site to site. That rests on structures that the potential relaxed and DFT didn't."]}, "run_times": {"this_property": ["The learned potential PET-MAD, relaxations and nudged elastic bands for an interstitial's hops, unfinished (89 atoms): 2.3 min on 16 vCPUs (AMD EPYC)."]}}